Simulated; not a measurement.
{"formula": "La3BeAlS7", "space_group": "P6_3", "property": "Bader charges", "method": {"name": "r²SCAN, with Bader's analysis of the density", "program": "our DFT code", "known_error": "In our tests on over 100 crystals, our DFT code's and VASP's mean charges of an element differed by 0.01 e in the median, and by about 0.3 e at most, in perchlorates, where our DFT code's match a calculation with all the electrons."}, "notes": ["Sites are numbered by element in the order of the structure's list, and are given only where an element's atoms differ by 0.05 e or more.", "A Bader charge is not an oxidation state: in a salt it's usually smaller, and in an alloy it also counts how the atoms share the space.", "Our own script averages the atoms' charges, and gives any maximum of the density on a bond between two like atoms of a non-metal or metalloid to those atoms.", "The remaining notes are on the crystal's structure and ground state.", "The gap in r²SCAN is typically 20 to 30% too narrow, by our tests."], "structure": {"cell": {"a": 10.198, "c": 5.989}, "sites": [["La", "6c", 0.1411, 0.3916, 0], ["Be", "2b", "1/3", "2/3", 0.4126], ["Al", "2a", 0, 0, 0.2956], ["S", "2b", "1/3", "2/3", 0.7633], ["S", "6c", 0.0785, 0.2153, 0.5527], ["S", "6c", 0.1125, 0.5925, 0.2845]], "relaxed_in": "r²SCAN", "starting_structure": "a calculated one from the Materials Project"}, "values": {"mean_charges_e": {"La": 1.95, "Be": 1.68, "Al": 2.36, "S": -1.41}, "charges_of_unlike_sites_e": {"S1": -1.36, "S2": -1.49, "S3": -1.35}, "mean_basin_volumes_Å3": {"La": 21.1, "Be": 2.0, "Al": 4.6, "S": 28.5}}, "ground_state": {"method": "r²SCAN", "program": "our DFT code", "energy_above_hull_meV_per_atom": 66, "magnetic_order": "none"}, "notes_on_the_results": {"notes": ["The remaining notes are on the crystal's structure and ground state.", "The crystal lies 66 meV per atom above another structure of this formula, one from the Materials Project in space group P6_3 too but with its atoms arranged differently."]}, "run_times": {"this_property": ["Our DFT code, r²SCAN single point with Bader charges (24 atoms, 112 k-points): 20 s on 16 vCPUs (AMD EPYC)."]}}